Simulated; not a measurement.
{"formula": "Zr4Bi2Sb", "space_group": "I-42d", "property": "relaxed structure and formation energy", "method": {"name": "r²SCAN", "program": "dft", "known_error": "On compounds other than oxides and halides in our tests, it missed measured formation enthalpies by 0.06 eV per atom and volumes by 1.6% on average. Its competing phases and elements may have used any of our builds. Put on one zero, their energies agreed within 0.13 meV per atom in nine of ten, but about one magnetic run in fifty ended in another state."}, "notes": ["A learned potential took the relaxation's first steps, and DFT finished it. No distortion of lower symmetry was looked for, except any that an order of spins or orbitals brings, so the crystal may be unstable against one.", "The values with spin–orbit coupling rest on a further run, with no atom moved. All the others leave it out. In our tests on four compounds of Pb, formation energies lay 0.12 eV per atom below measured enthalpies on average without the coupling, and 0.03 below with it.", "The hull is built from a list of measured and predicted phases of these elements, in the same method. Most of those were relaxed by a learned potential and then loosely by DFT, which in a few left the potential's cell as it was.", "In our tests the cohesive energies of 22 transition metals missed by 0.4 eV per atom on average, and a compound carries its elements' errors in proportion.", "Without spin–orbit coupling, which lowers free atoms of Tl, Pb, Bi and Po, the cohesive energy is too high.", "The states at the Fermi level are averaged over about 0.1 eV.", "Our list of phases has no other structure of this formula, so none was compared."], "values": {"formation_energy_eV_per_atom": -0.543, "energy_above_hull_meV_per_atom": 50, "cohesive_energy_eV_per_atom": 4.81, "band_gap_eV": 0.0, "states_at_fermi_level_per_eV_per_atom": 0.63, "unenhanced_sommerfeld_coefficient_mJ_per_K2_per_mol_of_atoms": 1.49, "density_g_per_cm3": 8.92, "volume_Å3_per_atom": 24.06, "magnetic_order": "none", "formation_energy_with_spin_orbit_eV_per_atom": -0.522, "band_gap_with_spin_orbit_eV": 0.0, "states_at_fermi_level_with_spin_orbit_per_eV_per_atom": 0.7, "dimensions_of_bonding": 3, "is_polar": false, "nearest_neighbours_Å": {"Zr–Sb": 2.93, "Zr–Bi": 3.01}, "neighbours": {"Zr": "2 Sb at 2.93 and 3.05 Å, 4 Bi (1 at 3.01, 1 at 3.04 and 2 at 3.09 Å) and 5 Zr (3 at 3.16 to 3.38 and 2 at 3.80 Å)", "Bi": "8 Zr (2 at 3.01, 2 at 3.04 and 4 at 3.09 Å)", "Sb": "8 Zr (4 at 2.93 and 4 at 3.05 Å)"}, "lowest_mixture_of_other_formulas": [{"formula": "Zr10Bi7", "space_group": "P-31m", "share_of_atoms": 0.463, "formation_energy_eV_per_atom": -0.463, "structure_is_by_analogy": true}, {"formula": "Zr10Sb7", "space_group": "P-31m", "share_of_atoms": 0.347, "formation_energy_eV_per_atom": -0.831, "structure_is_from": "our own calculations"}, {"formula": "ZrBi", "space_group": "Cmcm", "share_of_atoms": 0.191, "formation_energy_eV_per_atom": -0.477, "structure_is_from": "the Materials Project"}], "energy_above_that_mixture_meV_per_atom": 50}, "structure": {"cell": {"a": 8.752, "c": 8.793}, "sites": [["Zr", "16e", 0.0778, 0.1765, 0.2892], ["Bi", "8d", 0.3805, 0.25, 0.125], ["Sb", "4a", 0, 0, 0]], "relaxed_in": "r²SCAN", "before_relaxation": {"source": "a calculated one from the Alexandria database", "space_group": "I-42d", "cell": {"a": 8.78, "c": 8.821}, "sites": [["Zr", "16e", 0.0775, 0.1766, 0.2898], ["Bi", "8d", 0.3804, 0.25, 0.125], ["Sb", "4a", 0, 0, 0]]}}, "notes_on_the_results": {"notes": ["The formation energy is relative to ω-Zr (lower in r²SCAN than its usual form), rhombohedral Bi and rhombohedral Sb.", "No lower state came from starting with parallel or opposed spins. The first, coarse run had moments, which died in the relaxation."]}, "run_times": {"relaxation_and_ground_state": ["The learned potential PET-MAD, first guess at the structure, which DFT may not use (14 atoms): 14 s on 4 vCPUs (Intel Xeon).", "r²SCAN single point, 6 runs (14 atoms): from 31 s (5×5×5 k-mesh, light settings) to 76 s (5×5×5 k-mesh, spin-polarised, light settings) on 4 vCPUs (Intel Xeon), summing to 5.8 min.", "r²SCAN single point, 6 runs (14 atoms, 5×5×5 k-mesh, spin-polarised, light settings): 11 to 32 s each on 16 vCPUs, summing to 1.8 min.", "r²SCAN relaxation, 2 runs (14 atoms, 5×5×5 k-mesh, spin-polarised, 5 steps): 35 to 62 s each on 16 vCPUs (Intel Xeon).", "r²SCAN single point with band energies (14 atoms, 192 k-points, bands at 94 k-points): 22 s on 16 vCPUs (Intel Xeon).", "r²SCAN single point with density of states (14 atoms, 4×4×4 k-mesh, 8×8×8 k-mesh for the density of states): 18 s on 16 vCPUs (Intel Xeon).", "r²SCAN+SOC single point with density of states (14 atoms, 4×4×4 k-mesh, 8×8×8 k-mesh for the density of states): 66 s on 16 vCPUs (Intel Xeon).", "Together these used 1.8 vCPU-hours."]}}